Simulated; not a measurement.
{"material": "amorphous SiO₂/largely crystalline HfO₂ with an oxide layer of 50% Ce and 50% Li", "family": "dipole layers between amorphous silica and largely crystalline hafnia", "design": {"dopant": "Li", "codopant": "Ce", "share": 50}, "added_cations_1e14_per_cm2": {"Ce": 3.63, "Li": 3.63}, "method": "Learned potentials made this structure. NEP89 quenched the two films, and PET-MAD relaxed them, and then, with every mass set to 25 u, melted the middle of the stack at 5000 K, held it at 3200 K for 4.5 ps, cooled it to 1400 K in 9 ps and then to 100 K, and relaxed it. r²SCAN at 500 eV (PAW, Γ point, dipole correction) then relaxed it for up to 12 steps, towards 0.12 eV/Å. Atoms tagged 0 stayed where the potentials put them, and those tagged 2 moved as one body. The undoped stacks' and crystalline oxides' values were calculated beforehand in the DFT code, with the same PAW files. A threshold shift is the vacuum step of a blank, which is the same stack with a layer of HfO₂, less this stack's.", "check_against_measurements": "This method missed its check: for six elements, differences between mean shifts were 0.32 V off, where 0.25 was allowed and predicting no change gives 0.44. That supports a large change's direction, and not its size. The other quantities are unchecked. No measured shift was compared for Ce. No measured shift was compared for Li.", "limits": "There is no silicon channel, gate metal or fixed charge, and the layer was put at the interface by hand. The potentials have no explicit long-range electrostatics. PET-MAD's energies favour large dipoles more than r²SCAN's do, so it probably exaggerates differences between layers. The slab's free faces can set its gap. The melt's height is fixed by an assumed volume for each oxide, which the added thickness mostly repeats.", "note": "This is one small glass. Its step scatters from glass to glass by 0.6 to 1.2 V, depending on the layer, so only the mean of many is a prediction. A state's shares are as the DFT code divides it among the atoms, and another division would give other shares.", "zero_of_the_shifts": "The blank only adds HfO₂ to HfO₂, which should shift nothing, yet its vacuum step lies 0.26 ± 0.05 V from that of the stack with no layer, for an unknown cause. So the zero of these shifts is unsure by about that much, and those from the blank were mostly more negative than the measured ones.", "threshold_shift_of_all_cells_V": {"mean": -0.729, "standard_error": 0.064, "cells": 121, "mean_from_the_stack_with_no_layer": -0.467}, "r2SCAN": {"vacuum_step_hafnia_less_silica_eV": -0.4, "slab_gap_eV": 1.747, "highest_filled_state_shares": {"O": 0.93, "Si": 0.0, "Hf": 0.05, "Li": 0.01, "Ce": 0.0}, "lowest_empty_state_shares": {"O": 0.04, "Si": 0.0, "Hf": 0.0, "Li": 0.0, "Ce": 0.95}, "threshold_shift_V": -1.093, "largest_force_left_eV_per_angstrom": 0.892, "dopants": {"Ce": {"effective_coordination_number": 5.51, "oxygen_bond_angstrom": 2.244, "share_of_its_oxygens_on_Si": 0.21, "share_of_its_oxygens_on_Hf": 0.74}, "Li": {"effective_coordination_number": 3.6, "oxygen_bond_angstrom": 1.942, "share_of_its_oxygens_on_Si": 0.07, "share_of_its_oxygens_on_Hf": 0.93}}, "Si_O_Si_bridges": 44, "oxygens_on_one_Si": 7, "O_O_bonds": 0}, "HSE06_on_that_structure": {"vacuum_step_hafnia_less_silica_eV": -0.46, "slab_gap_eV": 3.248}, "structure_from_the_learned_potentials": {"cell_angstrom": [10.5, 10.5, 28.0], "elements": "O Si Si O O Si Si O O Si O O Si O O O O O Si O O O O O O O O O Si O O Si O O O Si Si O O O Si O O O Si O O Si O O Si Si Si O Si O O O O Si O O Si Si Si O Si Si O O O O Hf Hf O Hf Hf O O O Hf Hf O O O O O O O O O O Hf O O O Hf Hf Hf O O O O O O Hf O Hf O O O O O O O O O Hf Hf Hf O O O Hf O O O Hf O O Hf Hf Hf O O Hf O O Hf O O Hf O Hf O Li O Li O O O O O Ce Li Ce Li O O Ce Ce O", "tags": "100010111110100100110000101010101110111100001000010111000110101000100110121112112212122212122221121221112221121211222221211111121211212222111122111111111111111111", "positions_angstrom": [[10.148, 0.042, 9.797], [2.773, 7.508, 5.892], [5.548, 6.995, 6.696], [3.584, 1.217, 7.637], [2.583, 0.966, 10.094], [3.217, 6.475, 8.402], [10.479, 5.031, 10.384], [3.096, 2.367, 12.182], [4.695, 10.025, 9.464], [2.617, 8.832, 13.254], [8.195, 2.416, 9.222], [2.497, 7.604, 7.491], [2.344, 1.063, 11.718], [8.548, 8.969, 5.734], [0.393, 4.509, 6.47], [10.412, 8.977, 11.882], [6.854, 7.806, 7.208], [10.115, 5.268, 8.833], [3.863, 0.884, 9.15], [4.554, 7.449, 17.19], [9.142, 8.653, 8.304], [6.147, 5.694, 5.934], [2.276, 0.732, 5.504], [8.913, 0.657, 7.271], [1.428, 4.331, 10.593], [10.33, 0.14, 5.127], [0.731, 1.042, 12.002], [8.212, 4.478, 7.178], [10.055, 0.001, 11.448], [4.796, 1.503, 5.354], [9.271, 4.132, 10.952], [2.027, 4.667, 6.424], [3.034, 6.368, 10.016], [8.713, 0.317, 12.211], [5.222, 1.85, 9.666], [0.05, 9.358, 8.724], [5.389, 3.561, 9.344], [1.465, 8.955, 14.407], [5.864, 0.106, 11.825], [2.148, 7.772, 12.102], [6.69, 4.342, 6.635], [7.545, 0.778, 5.01], [4.416, 7.71, 5.74], [2.776, 3.269, 6.014], [5.944, 0.205, 10.282], [5.593, 3.934, 7.777], [2.401, 5.958, 5.456], [9.656, 5.201, 7.286], [9.346, 6.672, 6.675], [7.438, 2.591, 11.921], [8.824, 0.057, 5.739], [2.956, 4.879, 10.743], [0.811, 7.847, 11.17], [0.977, 8.338, 9.615], [1.202, 10.078, 5.832], [2.55, 5.073, 7.912], [4.798, 6.534, 8.056], [0.044, 6.432, 11.182], [3.942, 3.964, 9.831], [6.364, 1.635, 5.768], [6.627, 4.199, 10.136], [6.475, 1.238, 7.35], [7.934, 3.308, 10.603], [3.366, 1.736, 6.121], [7.773, 1.135, 8.333], [0.888, 9.844, 7.422], [3.596, 3.52, 13.313], [8.456, 7.984, 7.0], [6.737, 3.186, 5.522], [3.508, 4.828, 12.254], [7.302, 0.041, 9.454], [1.851, 8.677, 5.238], [4.498, 3.5, 18.855], [4.467, 2.355, 22.564], [4.251, 4.836, 17.182], [7.906, 3.617, 18.805], [0.66, 7.363, 15.507], [2.716, 1.207, 22.988], [2.097, 7.446, 18.546], [6.98, 2.102, 15.428], [2.714, 10.273, 21.46], [6.219, 10.271, 21.459], [2.881, 10.261, 12.521], [4.466, 3.608, 20.982], [2.241, 3.421, 14.291], [6.218, 8.898, 22.929], [9.717, 8.898, 22.94], [7.977, 8.86, 20.977], [9.656, 4.687, 19.294], [2.714, 6.46, 22.989], [9.637, 0.645, 15.132], [4.466, 0.884, 21.173], [9.714, 5.018, 21.465], [7.966, 6.136, 21.169], [6.217, 1.206, 22.987], [1.823, 2.705, 16.854], [8.237, 8.462, 18.924], [4.466, 7.606, 22.56], [2.98, 0.978, 17.523], [0.958, 8.86, 20.977], [7.969, 3.61, 20.98], [9.669, 10.016, 19.347], [4.637, 10.193, 17.259], [2.568, 4.895, 19.309], [0.965, 0.887, 21.171], [2.713, 5.019, 21.467], [4.465, 6.133, 21.174], [0.915, 9.08, 18.72], [4.996, 2.757, 13.808], [6.218, 3.648, 22.935], [2.829, 9.957, 19.225], [7.968, 0.887, 21.168], [1.109, 0.228, 17.419], [6.595, 9.872, 14.835], [0.965, 3.609, 20.984], [2.712, 8.899, 22.928], [6.216, 6.458, 22.987], [7.968, 2.354, 22.562], [6.216, 5.02, 21.464], [4.366, 6.863, 15.193], [4.467, 8.858, 20.977], [4.676, 2.366, 16.93], [0.788, 5.489, 16.811], [0.751, 5.91, 18.777], [4.272, 4.845, 14.68], [6.33, 6.591, 15.463], [7.04, 4.337, 17.019], [7.968, 7.606, 22.56], [8.536, 1.98, 17.98], [9.712, 3.646, 22.938], [5.629, 3.56, 15.653], [6.292, 6.213, 17.588], [0.963, 7.607, 22.561], [6.152, 4.948, 19.316], [9.713, 6.454, 22.989], [9.716, 10.268, 21.462], [9.716, 1.203, 22.99], [0.964, 6.134, 21.173], [2.411, 4.391, 16.028], [2.968, 0.637, 15.406], [6.2, 2.409, 19.039], [4.672, 8.897, 18.812], [2.716, 3.649, 22.94], [0.965, 2.353, 22.566], [2.418, 6.406, 15.217], [9.644, 0.512, 17.583], [6.229, 10.1, 19.331], [4.576, 10.045, 15.146], [9.995, 7.442, 19.23], [3.118, 2.141, 19.128], [8.064, 7.067, 17.371], [9.497, 7.234, 14.519], [6.281, 7.605, 19.091], [1.019, 0.942, 15.038], [1.394, 2.794, 19.355], [7.996, 8.348, 15.454], [3.432, 6.249, 18.263], [0.008, 8.477, 16.905], [7.998, 9.678, 17.288], [7.112, 1.101, 13.44], [6.657, 0.909, 17.428], [4.015, 8.41, 13.993]]}, "structure_after_r2SCAN": {"cell_angstrom": [10.5, 10.5, 28.0], "elements": "O Si Si O O Si Si O O Si O O Si O O O O O Si O O O O O O O O O Si O O Si O O O Si Si O O O Si O O O Si O O Si O O Si Si Si O Si O O O O Si O O Si Si Si O Si Si O O O O Hf Hf O Hf Hf O O O Hf Hf O O O O O O O O O O Hf O O O Hf Hf Hf O O O O O O Hf O Hf O O O O O O O O O Hf Hf Hf O O O Hf O O O Hf O O Hf Hf Hf O O Hf O O Hf O O Hf O Hf O Li O Li O O O O O Ce Li Ce Li O O Ce Ce O", "tags": "100010111110100100110000101010101110111100001000010111000110101000100110121112112212122212122221121221112221121211222221211111121211212222111122111111111111111111", "positions_angstrom": [[10.186, 0.089, 9.728], [2.773, 7.508, 5.892], [5.548, 6.995, 6.696], [3.584, 1.217, 7.637], [2.554, 1.137, 10.09], [3.217, 6.475, 8.402], [10.472, 5.044, 10.386], [2.957, 2.473, 12.249], [4.632, 10.082, 9.5], [2.603, 8.92, 13.113], [8.168, 2.391, 9.27], [2.497, 7.604, 7.491], [2.268, 1.167, 11.716], [8.548, 8.969, 5.734], [0.393, 4.509, 6.47], [10.317, 9.019, 11.808], [6.854, 7.806, 7.208], [10.115, 5.268, 8.833], [3.835, 0.958, 9.173], [4.509, 7.826, 17.112], [9.142, 8.653, 8.304], [6.147, 5.694, 5.934], [2.276, 0.732, 5.504], [8.913, 0.657, 7.271], [1.429, 4.366, 10.579], [10.33, 0.14, 5.127], [0.666, 1.066, 11.989], [8.212, 4.478, 7.178], [10.005, 0.062, 11.37], [4.796, 1.503, 5.354], [9.288, 4.116, 10.949], [2.027, 4.667, 6.424], [3.034, 6.395, 10.005], [8.614, 0.48, 11.943], [5.224, 1.892, 9.663], [0.05, 9.358, 8.724], [5.4, 3.594, 9.35], [1.388, 8.975, 14.203], [5.856, 0.162, 11.822], [2.129, 7.839, 11.997], [6.69, 4.342, 6.635], [7.545, 0.778, 5.01], [4.416, 7.71, 5.74], [2.776, 3.269, 6.014], [5.926, 0.217, 10.279], [5.593, 3.934, 7.777], [2.401, 5.958, 5.456], [9.656, 5.201, 7.286], [9.346, 6.672, 6.675], [7.35, 2.764, 11.988], [8.824, 0.057, 5.739], [2.953, 4.916, 10.735], [0.747, 7.881, 11.144], [0.956, 8.321, 9.587], [1.202, 10.078, 5.832], [2.55, 5.073, 7.912], [4.798, 6.534, 8.056], [0.002, 6.451, 11.18], [3.956, 3.998, 9.842], [6.364, 1.635, 5.768], [6.656, 4.252, 10.091], [6.475, 1.238, 7.35], [7.918, 3.336, 10.627], [3.366, 1.736, 6.121], [7.773, 1.135, 8.333], [0.888, 9.844, 7.422], [3.525, 3.63, 13.32], [8.456, 7.984, 7.0], [6.737, 3.186, 5.522], [3.491, 4.911, 12.242], [7.257, 0.018, 9.414], [1.851, 8.677, 5.238], [4.457, 3.834, 18.79], [4.413, 2.672, 22.506], [4.257, 5.248, 17.151], [7.85, 3.964, 18.751], [0.581, 7.455, 15.473], [2.662, 1.524, 22.931], [2.036, 7.763, 18.459], [6.995, 2.359, 15.339], [2.66, 10.59, 21.403], [6.165, 10.588, 21.402], [2.874, 10.342, 12.405], [4.413, 3.925, 20.925], [2.238, 3.664, 14.35], [6.165, 9.215, 22.872], [9.663, 9.214, 22.883], [7.924, 9.177, 20.92], [9.591, 5.048, 19.242], [2.66, 6.776, 22.932], [9.102, 0.164, 14.695], [4.413, 1.201, 21.116], [9.66, 5.334, 21.408], [7.912, 6.453, 21.112], [6.164, 1.523, 22.93], [1.876, 3.203, 17.149], [8.112, 8.804, 18.867], [4.412, 7.923, 22.503], [2.854, 1.366, 17.505], [0.904, 9.177, 20.92], [7.915, 3.927, 20.923], [9.595, 10.31, 19.326], [4.552, 10.589, 17.226], [2.542, 5.196, 19.254], [0.912, 1.204, 21.114], [2.659, 5.336, 21.41], [4.411, 6.45, 21.117], [0.852, 9.402, 18.662], [4.926, 2.909, 13.809], [6.164, 3.965, 22.878], [2.748, 10.26, 19.144], [7.915, 1.204, 21.111], [0.909, 0.722, 17.544], [6.374, 10.098, 14.848], [0.911, 3.926, 20.927], [2.658, 9.216, 22.871], [6.162, 6.775, 22.93], [7.915, 2.671, 22.505], [6.162, 5.337, 21.407], [4.337, 7.094, 15.163], [4.414, 9.175, 20.92], [4.618, 2.734, 16.818], [0.722, 5.805, 16.784], [0.714, 6.218, 18.755], [4.29, 5.088, 14.65], [6.292, 6.837, 15.41], [7.018, 4.655, 16.963], [7.914, 7.923, 22.503], [8.477, 2.375, 17.863], [9.658, 3.963, 22.881], [5.674, 3.85, 15.547], [6.23, 6.528, 17.529], [0.909, 7.924, 22.504], [6.117, 5.261, 19.262], [9.659, 6.771, 22.932], [9.663, 10.585, 21.405], [9.662, 1.52, 22.932], [0.91, 6.451, 21.116], [2.437, 4.672, 16.01], [2.581, 0.747, 15.459], [6.155, 2.724, 18.945], [4.6, 9.245, 18.731], [2.662, 3.966, 22.882], [0.912, 2.67, 22.509], [2.388, 6.631, 15.147], [9.624, 1.047, 18.025], [6.205, 10.395, 19.25], [4.4, 10.328, 15.135], [9.968, 7.805, 18.989], [3.182, 2.397, 19.17], [8.004, 7.414, 17.316], [9.388, 7.352, 14.56], [6.186, 7.908, 19.037], [0.59, 0.398, 15.245], [1.539, 3.344, 19.184], [7.931, 8.658, 15.377], [3.4, 6.592, 18.253], [0.207, 9.034, 16.578], [7.976, 10.009, 17.248], [7.122, 1.176, 13.429], [6.602, 1.223, 17.351], [3.982, 8.572, 13.891]]}, "run_times": ["melt and quench of 2 cells with the learned potential PET-MAD, 64 runs (162 atoms): 2,129 to 5,358 s each on 4 vCPUs (AMD EPYC, Intel Xeon).", "r²SCAN relaxation, 128 runs (162 atoms): 332 to 5,263 s each on 16 vCPUs (AMD EPYC, Intel Xeon).", "HSE06 single point, 4 runs (162 atoms): 456 to 1,578 s each on 16 vCPUs (AMD EPYC, Intel Xeon)."]}